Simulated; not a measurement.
{"formula": "RbMg2Zn2P3", "space_group": "R-3m", "property": "orbital make-up of the electronic states", "method": {"name": "r²SCAN, with Löwdin's projections of the states", "program": "our DFT code", "known_error": "In our tests on 61 crystals, our DFT code and VASP agreed within 0.05 eV on a centre and 1 point on a share nine times in ten, but another choice of orbitals often changes a share by 10 to 60% of itself, and typically moves a centre by 0.1 eV, or by 0.3 for an early metal's d and 0.7 for a metal's p."}, "notes": ["Our DFT code projects the states on free atoms' orbitals, made orthogonal by Löwdin's method, and our own script averages over energy, so counts and shares are approximate.", "A shell's centre is the mean energy of the middle 80% of its filled states, over all its element's atoms, and its marks are the means around their 10% and 90% points. Its count includes its share of the bonds, so a formally empty shell has one too.", "In our tests against measurement (in arXiv:1505.05245 and arXiv:2007.11150), r²SCAN put the d states of Zn and Cd 1.6 to 3.2 eV too high.", "Energies are from the valence-band top, and states are counted down to −17 eV. A shell may have gaps between its marks, so its centre is a mean and needn't be a level. Weight in a distant band can pull a mark far out, and the centre too.", "The shares of the highest filled and the lowest empty state are means over any states that are degenerate with them. Those within 0.3 eV can differ, since a flatter band nearby can outweigh that state.", "These states are calculated without spin–orbit coupling, which would split Rb 4p."], "caution": "Some of these results are doubtful; see the notes after them.", "values": {"filled_shells": {"Rb 4p": {"electrons_per_atom": 6.0, "centre_eV": -11.46, "lower_mark_eV": -11.7, "upper_mark_eV": -11.1}, "Zn 3d": {"electrons_per_atom": 10.0, "centre_eV": -7.28, "lower_mark_eV": -7.5, "upper_mark_eV": -7.0}, "P 3p": {"electrons_per_atom": 4.8, "centre_eV": -2.07, "lower_mark_eV": -4.9, "upper_mark_eV": -0.6}}, "shares_within_0.3_eV_of_the_valence_band_top_percent": {"P 3p": 94, "Zn 3d": 2, "the rest": 4}, "shares_within_0.3_eV_of_the_conduction_band_bottom_percent": {"P 3p": 16, "the rest": 84}, "shares_of_the_highest_filled_state_percent": {"P 3p": 96, "Zn 3d": 2, "the rest": 2}, "shares_of_the_lowest_empty_state_percent": {"P 3p": 7, "the rest": 93}}, "structure": {"cell": {"a": 4.232, "c": 34.686}, "sites": [["Rb", "3a", 0, 0, 0], ["Mg", "6c", 0, 0, 0.4208], ["Zn", "6c", 0, 0, 0.1954], ["P", "3b", 0, 0, 0.5], ["P", "6c", 0, 0, 0.2624]], "relaxed_in": "r²SCAN", "starting_structure": "a calculated one, made by putting other elements into a structure from the Materials Project or the Crystallography Open Database and relaxing it with the learned potential PET-OMat"}, "ground_state": {"method": "r²SCAN", "program": "our DFT code", "energy_above_hull_meV_per_atom": 55, "magnetic_order": "none"}, "notes_on_the_results": {"notes": ["The highest energy at which Rb 4p holds most of the states is −11.29 eV, with no empty range between that and the next filled states.", "The rest of the states lies in shells that aren't named, such as most elements' outer s, or in no orbital, as between the atoms. At the conduction-band bottom it is so large that the named shells are a poor description. Most metals' empty p shells aren't projected on, so their neighbours' counts and shares take in part of that weight.", "The remaining notes are on the crystal's structure and ground state.", "At its size, the gap in r²SCAN is typically 20 to 40% too narrow, by our tests, and can be under half the real one."]}, "run_times": {"this_property": ["Our DFT code, r²SCAN single point with density of states (8 atoms, 8×8×8 k-mesh, 15×15×15 k-mesh for the density of states): 25 s on 16 vCPUs (Intel Xeon)."]}}